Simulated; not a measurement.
{"series": "Adsorption of CO on α-Al₂O₃(0001), beyond DFT", "what_changes": "how the surface is ended", "about": "These values are gathered from the members' own records, and the series may have further members that aren't given here. A pair of members is compared in the methods that have both. The methods disagree on it if two put it in opposite orders, each by more than any stated margin, and it's otherwise too close to tell if one is within that margin. Signs are counted likewise. A percentage is null where the mean size is within the margin. Agreement between methods doesn't show that they're right.", "quantities": [{"quantity": "adsorption energy, in eV", "methods_and_checks": ["Plane-wave PAW DFT, with one adsorbate in a periodic slab's cell. A learned potential proposed the poses, r²SCAN+rVV10 relaxed the best, and the other functionals took its lowest structure, which they relaxed again on metals and left as it was elsewhere, so another form may be lower in them. Each value is for the lowest structure found in which the adsorbate stays whole, counted from the clean slab and the free adsorbate, and is negative for binding. A member that reacted in every start, or in effect in its lowest structure, is missing. Reactions weren't searched for and no barrier was calculated, so a member with no remark on a lower product may be only metastable too. Members can also differ in their cell, as each one's coverage shows, and unlike surfaces in their slab's thickness and in how fully they're ended. The methods beyond DFT are single points on r²SCAN+rVV10's structures. The RPA takes the whole slab and PBEsol's orbitals, and rSE adds renormalised single excitations. A CCSD(T)-corrected value is RPA+rSE's on the slab, or failing that r²SCAN+rVV10's, plus CCSD(T)'s difference from it on a capped cluster."], "members": [{"member": "bare α-Al₂O₃(0001)", "note": "0.7 per nm²; C bonded to the surface's Al at 2.15 Å; in RPA+rSE its class passed our check against measurements", "RPA+rSE": -0.72, "RPA": -0.5, "r²SCAN+rVV10": -0.75, "rev-vdW-DF2": -0.68, "RPBE-D3": -0.63, "HSE06-D3": -0.73, "ωB97M-V": -0.63}, {"member": "fluorinated α-Al₂O₃(0001), with 15.3 bridging F per nm²", "note": "0.7 per nm²; no bond to the surface; in r²SCAN+rVV10 its class is unchecked against measurements; in RPA+rSE its class is unchecked against measurements", "RPA+rSE": -0.09, "RPA": -0.06, "r²SCAN+rVV10": -0.11, "rev-vdW-DF2": -0.1, "RPBE-D3": -0.12, "HSE06-D3": -0.14, "ωB97M-V": -0.11}, {"member": "hydroxylated α-Al₂O₃(0001), with 15.3 bridging OH per nm²", "note": "0.7 per nm²; no bond to the surface; in r²SCAN+rVV10 its class is unchecked against measurements; in RPA+rSE its class is unchecked against measurements; a value beyond DFT has a doubt", "RPA+rSE": -0.2, "RPA": -0.09, "r²SCAN+rVV10": -0.23, "rev-vdW-DF2": -0.2, "RPBE-D3": -0.24, "HSE06-D3": -0.24, "ωB97M-V": -0.21}], "agreement": {"margin": 0.05, "all methods": {"on_each_member's_sign": {"agree": 3, "disagree": 0}, "on_each_pair's_order": {"agree": 2, "disagree": 0, "too_close_to_tell": 1}}, "RPA against RPA+rSE": {"on_each_member's_sign": {"agree": 3, "disagree": 0}, "on_each_pair's_order": {"agree": 2, "disagree": 0, "too_close_to_tell": 1}, "mean_difference": 0.12, "mean_absolute_difference_as_percent_of_the_mean_size": 35.6, "mean_absolute_difference_in_changes_between_members_as_percent_of_their_mean_size": 30.2}, "r²SCAN+rVV10 against RPA+rSE": {"on_each_member's_sign": {"agree": 3, "disagree": 0}, "on_each_pair's_order": {"agree": 3, "disagree": 0}, "mean_difference": -0.0267, "mean_absolute_difference_as_percent_of_the_mean_size": 7.9, "mean_absolute_difference_in_changes_between_members_as_percent_of_their_mean_size": 1.6}, "rev-vdW-DF2 against RPA+rSE": {"on_each_member's_sign": {"agree": 3, "disagree": 0}, "on_each_pair's_order": {"agree": 3, "disagree": 0}, "mean_difference": 0.01, "mean_absolute_difference_as_percent_of_the_mean_size": 5.0, "mean_absolute_difference_in_changes_between_members_as_percent_of_their_mean_size": 7.9}, "RPBE-D3 against RPA+rSE": {"on_each_member's_sign": {"agree": 3, "disagree": 0}, "on_each_pair's_order": {"agree": 3, "disagree": 0}, "mean_difference": 0.00667, "mean_absolute_difference_as_percent_of_the_mean_size": 15.8, "mean_absolute_difference_in_changes_between_members_as_percent_of_their_mean_size": 20.6}, "HSE06-D3 against RPA+rSE": {"on_each_member's_sign": {"agree": 3, "disagree": 0}, "on_each_pair's_order": {"agree": 3, "disagree": 0}, "mean_difference": -0.0333, "mean_absolute_difference_as_percent_of_the_mean_size": 9.9, "mean_absolute_difference_in_changes_between_members_as_percent_of_their_mean_size": 6.3}, "ωB97M-V against RPA+rSE": {"on_each_member's_sign": {"agree": 3, "disagree": 0}, "on_each_pair's_order": {"agree": 3, "disagree": 0}, "mean_difference": 0.02, "mean_absolute_difference_as_percent_of_the_mean_size": 11.9, "mean_absolute_difference_in_changes_between_members_as_percent_of_their_mean_size": 17.5}}}]}